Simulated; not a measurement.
{"step": "a step that breaks Ga142–N240, N261–H294 and O293–H295 and forms N240–H295 and O293–H294, which the search gave in place of Ga• + H₂O → Ga–OH + H", "site": "a dangling bond on Ga, backed by three N", "place": "0.6 Å into the GaN from interface 1, the Ga face, (0001), of GaN under Si₃N₄", "stack": "Si₃N₄ on the polar faces of GaN", "model": "The clean cell has 292 atoms and is 11.5 × 11.5 Å in the plane. It repeats 12 Å of GaN and 11 Å of amorphous Si₃N₄, with no vacuum. In the plane the GaN has r²SCAN's lattice constant (a = 3.184 Å). The film is one small network of about 3.0 g/cm³, which stands in for the glass. 10% of its atoms are H, which its band edges and permittivity leave out. Interface 1 has 13 Ga–N bonds to the film. Interface 2 has seven N–Si bonds to the film, with three threefold N atoms left unbonded to it. Both faces' bonding was chosen by counting electrons, to fill every bond and to offset the crystal's polarisation. In r²SCAN the highest filled level, which lies mostly on N in the film, is 0.4 eV over the channel's valence edge. The cell has one twofold N atom, five fourfold N atoms and one fivefold Si atom. The cell is one of 48 networks that were annealed by switching bonds under a model of springs, with 21 H atoms on chosen sorts of site. The learned potential PET-MAD relaxed the lowest, and r²SCAN chose among eight for a low energy, a clean gap, a small field in the channel and a usual density. The cell was aged until 47 anneals and pushes with PET-MAD proposed nothing that r²SCAN put 0.01 eV lower. r²SCAN then relaxed its atoms and its period. A real interface has many local structures, and this is only one.", "method": "Plane-wave PAW DFT in our DFT code, with waves that fade out about a cutoff of 510 eV and end at 561, the one k-point (¼, ¼, ¼) and 0.01 eV of Gaussian smearing. A model of springs sketched routes for this step, with its possible partners and the sides from which they meet. PET-MAD and another learned potential followed those, and proposed 3 routes. The meta-GGA r²SCAN took a single point at each one's top, and relaxed the ends of each, with all atoms free in a fixed lattice. It ran a climbing-image nudged elastic band of five inner images on 2 of them, and the one with about the lowest top is given, with a preference for the named bonds and for low ends. That path dipped under an end, so it was run again from the dip. The screened hybrid HSE06 then relaxed that route's ends and band again. The values in the double range-separated hybrid HISS and the long-range corrected hybrid LC-ωPBE are single points on HSE06's structures. The values in r²SCAN+rVV10 and the GGA RPBE are single points on r²SCAN's structures. The periodic images of each stage's fitted dipole are removed by this study's own model of layered dielectrics. Every functional's start, top and end were solved with a search for lower electronic states. This is one step at one site of one model, and another mechanism can be lower. The energies have no vibrations, tunnelling or temperature.", "known_errors": "Against 10 measured activation energies of H₂'s reaction with dangling bonds and of the H's loss, with zero-point terms, HSE06 was 0.35 eV off on average (16% of their size). That missed our marks, but beat predicting no change between like cases. The others' mean misses were: HISS 0.36 eV (17%), r²SCAN 0.39 eV (18%). At the Si and Ge of a channel, its barriers counted from H₂ in the gas were on average 0.33 eV too low (21%), and its energies to free an H atom 0.48 eV too high (18%). Some of the measured barriers count from H₂ dissolved in the oxide, which could move that first error by 0.1 eV (6%) either way. Those are all in Si, SiGe, SiC or SiO₂, and no other material's, passivant's or step's energy was checked. In 162 cases drawn at random, a wider search from another seed found a top over 0.1 eV lower in r²SCAN for 11, by up to 1.05 eV (65% of its barrier). In 124 cases, VASP's r²SCAN barrier on the same structures differed by 0.01 eV on average (0.9%). A site alone was relaxed once from the clean stack's structure, with no search for lower forms. ", "notes": ["The path was begun for the named step, so a more direct one between these ends can be much lower.", "In HSE06 and r²SCAN the step between the relaxed ends differs from its name, as N261–H294 also breaks and O293–H294 also forms.", "In HSE06 and r²SCAN the molecule has already come apart at the start, which lacks O293–H294.", "In HSE06 and r²SCAN the H that is given off ends bonded to N240, and not as a free atom.", "In HSE06, HISS, LC-ωPBE, r²SCAN, r²SCAN+rVV10 and RPBE the start has an electron in the stack's own bands, or on atoms further from the site. Its energy then may depend on this thin cell, so no barrier or reaction energy uses it.", "In HSE06, r²SCAN, r²SCAN+rVV10 and RPBE the end has an electron in the stack's own bands, or on atoms further from the site. Its energy then may depend on this thin cell, so no barrier or reaction energy uses it.", "In HISS and LC-ωPBE the end has spin or a change of bonds elsewhere in the stack. Its energy then depends on this thin cell, so no barrier or reaction energy uses it."], "conventions": "The reaction energy is the end's less the start's. Each is this route's own local minimum, with the reactants or the products side by side, and their lowest form can lie well under it. Atoms keep their numbers in the clean stack, but for added ones and the site's own H, which follow those, and z runs across the layers. Each near atom is given in one periodic image, so a bond may cross the cell's edge. An IAO charge is an atom's charge in our DFT code's intrinsic atomic orbitals.", "bonds_in_HSE06": {"broken": ["Ga142–N240", "N261–H294", "O293–H295"], "formed": ["N240–H295", "O293–H294"]}, "eV over the neutral dangling bond alone and H₂O in the gas": {"top": {"HSE06": 0.92, "HISS": 0.85, "LC-ωPBE": 0.76, "r²SCAN": 0.63, "r²SCAN+rVV10": 0.38, "RPBE": 1.62}}, "paths": {"HSE06": {"distance_along_it_angstrom": [0.0, 0.78, 1.57, 2.44, 3.25, 3.94, 4.71], "uncorrected_energy_eV": [0.0, 0.7, 1.56, 1.06, 0.76, -0.18, -0.4], "lengths_angstrom": {"Ga137–O293": [1.97, 2.24, 2.37, 2.02, 1.96, 1.97, 1.98], "Ga142–N240": [2.14, 2.12, 2.1, 2.12, 2.23, 2.62, 2.74], "N240–H295": [2.4, 2.77, 2.67, 1.96, 1.45, 1.01, 1.02], "N261–H294": [1.03, 1.08, 1.79, 1.88, 1.95, 2.01, 2.15], "O293–H294": [1.98, 1.55, 1.0, 0.99, 0.99, 0.99, 0.98], "O293–H295": [0.97, 0.96, 1.26, 1.97, 2.44, 2.55, 2.33]}}, "r²SCAN": {"distance_along_it_angstrom": [0.0, 0.79, 1.49, 2.43, 3.26, 4.02, 4.82], "uncorrected_energy_eV": [0.0, 0.79, 1.64, 1.07, 0.81, 0.08, -0.26], "lengths_angstrom": {"Ga137–O293": [1.97, 2.28, 2.39, 2.01, 1.95, 1.97, 1.97], "Ga142–N240": [2.13, 2.11, 2.1, 2.12, 2.17, 2.45, 2.72], "N240–H295": [2.38, 2.76, 2.71, 1.94, 1.68, 1.02, 1.02], "N261–H294": [1.03, 1.07, 1.74, 1.86, 1.96, 2.01, 2.16], "O293–H294": [1.98, 1.57, 1.02, 1.0, 0.99, 0.99, 0.98], "O293–H295": [0.98, 0.96, 1.23, 2.01, 2.36, 2.51, 2.31]}}}, "hydrogen's_vibrations_in_r²SCAN": {"moving_atoms_with_all_others_held": ["H294", "H295"], "harmonic_modes_per_cm": {"start": [608, 1101, 1135, 1225, 3129, 3441], "top": ["664i", 692, 953, 1164, 1332, 2547], "end": [550, 705, 1128, 1144, 3310, 3330]}, "zero_point_energy_to_add_eV": {"barrier": {"H": -0.245, "D": -0.173}, "reverse_barrier": {"H": -0.216, "D": -0.153}, "reaction_energy": {"H": -0.029, "D": -0.021}}}, "electrons_in_HSE06": {"gap of GaN, eV": 3.21, "start": {"iao_charges": {"O293": -0.72, "H294": 0.31, "H295": 0.38, "Ga137": 0.91}, "hirshfeld_spins": {"Ga150": 0.03, "Ga142": 0.03, "Ga120": 0.02, "N135": 0.02}}, "top": {"iao_charges": {"O293": -0.67, "H294": 0.37, "H295": 0.17, "Ga137": 0.73}, "hirshfeld_spins": {"O293": 0.22, "H295": 0.22, "Ga137": 0.21, "N121": 0.09}, "localised orbitals over the valence edge of GaN": [{"eV": 1.76, "spin": "up", "filling": 1.0, "largest_shares": {"H295": 0.34, "O293": 0.17, "Ga137": 0.1, "N121": 0.1}}, {"eV": 4.22, "spin": "down", "filling": 0.0, "largest_shares": {"H295": 0.16, "O293": 0.07, "Ga137": 0.07, "N121": 0.05}}]}, "end": {"iao_charges": {"O293": -0.73, "H294": 0.38, "H295": 0.31, "Ga137": 0.92}, "hirshfeld_spins": {"Ga142": 0.43, "N135": 0.1, "N240": 0.08, "N121": 0.07}}}, "ends_in_HSE06": {"start": [{"atom": "O293", "bonds_angstrom": {"H295": 0.971, "Si201": 1.873, "Ga137": 1.972}, "bond_angles_degrees": [102.3, 105.4, 128.9]}, {"atom": "H294", "bonds_angstrom": {"N261": 1.032}}, {"atom": "H295", "bonds_angstrom": {"O293": 0.971}}, {"atom": "Ga137", "bonds_angstrom": {"N121": 1.909, "N132": 1.916, "N124": 1.922, "O293": 1.972}, "bond_angles_degrees": [97.0, 104.4, 110.5, 112.2, 114.1, 117.5]}], "end": [{"atom": "O293", "bonds_angstrom": {"H294": 0.978, "Si201": 1.838, "Ga137": 1.975}, "bond_angles_degrees": [105.5, 105.7, 130.7]}, {"atom": "H294", "bonds_angstrom": {"O293": 0.978}}, {"atom": "H295", "bonds_angstrom": {"N240": 1.017}}, {"atom": "Ga137", "bonds_angstrom": {"N121": 1.907, "N132": 1.919, "N124": 1.932, "O293": 1.975}, "bond_angles_degrees": [95.3, 104.4, 110.6, 111.3, 116.6, 118.0]}]}, "near_atoms_in_HSE06_angstrom": {"start": {"H295": [0.13, -0.2, 0.6], "O293": [0.59, 0.57, 0.23], "Ga137": [0.28, 0.37, -1.7], "H294": [-0.02, 2.44, 0.44], "N240": [-1.17, -2.22, 0.66], "Si201": [2.22, 0.64, 1.16], "N121": [-1.51, -0.16, -2.09], "N291": [-1.71, 0.2, 2.21], "N132": [1.52, -0.98, -2.25], "N272": [2.87, -0.68, 0.21], "H154": [1.51, -2.47, 0.78], "Ga142": [-1.87, -1.95, -1.35], "N241": [1.39, -0.18, 2.61], "Si229": [-1.89, -1.48, 1.95], "Si203": [-0.23, 0.55, 3.02], "N124": [0.68, 2.19, -2.19], "N281": [0.11, 2.13, 2.58], "N261": [-0.23, 3.45, 0.47], "H186": [-2.78, 2.06, 1.14], "N153": [1.27, -3.41, 0.42], "N157": [2.36, 2.53, 0.53], "Ga138": [-0.64, 3.48, -1.56], "Si218": [-0.39, -3.72, 1.17], "Si193": [-1.08, 3.28, 2.06], "N185": [-2.69, 2.8, 1.85], "Si214": [1.43, 4.02, 1.06]}, "top, those over 0.1 Å from the start": {"H295": [0.0, 0.0, 0.0], "O293": [0.75, 0.9, 0.45], "Ga137": [0.18, 0.28, -1.76], "H294": [0.3, 1.8, 0.51], "Si201": [2.31, 0.74, 1.24], "N121": [-1.62, -0.21, -2.22], "N157": [2.47, 2.65, 0.55], "Ga138": [-0.63, 3.44, -1.43]}, "end, those over 0.1 Å from the start": {"H295": [-0.09, -1.49, 0.8], "H294": [0.16, 1.47, 0.48], "N240": [-0.81, -2.19, 0.97], "N121": [-1.53, -0.06, -2.21], "H154": [1.62, -2.53, 0.79], "Ga142": [-2.05, -1.83, -1.45], "Si229": [-1.84, -1.49, 2.08], "N261": [-0.27, 3.58, 0.47], "Ga138": [-0.64, 3.51, -1.44], "Si218": [-0.24, -3.81, 1.26]}}, "other_routes_in_r²SCAN": ["Its top lies 0.21 eV over the given one's, and in it N261–H294 also breaks and O293–H294 also forms."], "run_times": ["r²SCAN relaxation in our DFT code (292 atoms): 60 s on 16 vCPUs (AMD EPYC).", "r²SCAN single point with a search for lower states in our DFT code, 2 runs (291 to 292 atoms): 124 to 536 s each on 16 vCPUs (AMD EPYC, Intel Xeon).", "sketches of the reaction's routes from a model of springs: 5 s on 2 vCPUs (AMD EPYC).", "searches for saddles and their ends with a learned potential, and not DFT (294 atoms): 24 s on one shared H100.", "r²SCAN single point in our DFT code, 3 runs (294 atoms): 103 to 305 s each on 16 vCPUs (AMD EPYC, AMD EPYC 9755, Intel Xeon).", "r²SCAN relaxation of a reaction's end in our DFT code, 9 runs (291 to 294 atoms): 160 to 715 s each on 16 vCPUs (AMD EPYC, AMD EPYC 9755, Intel Xeon).", "search of the reaction's routes with the learned potential PET-MAD (294 atoms): 1,700 s on 16 vCPUs (Intel Xeon).", "r²SCAN elastic band in our DFT code, 3 runs (294 atoms): 2,332 to 3,862 s each on 32 vCPUs (AMD EPYC, AMD EPYC 9755, Intel Xeon).", "r²SCAN single point with a search for lower states in our DFT code, 3 runs (294 atoms): 15 to 27 s each on one H100.", "HSE06 relaxation in our DFT code (292 atoms): 520 s on 16 vCPUs (AMD EPYC).", "HSE06 single point with a search for lower states in our DFT code (292 atoms): 599 s on 32 vCPUs (AMD EPYC).", "HSE06 relaxation of a reaction's end in our DFT code, 2 runs (294 atoms): 22 to 34 s each on one H100.", "HSE06 elastic band in our DFT code (294 atoms): 359 s on one H100.", "HSE06 single point with a search for lower states in our DFT code, 3 runs (294 atoms): 50 to 86 s each on one H100.", "HSE06 relaxation of a reaction's end in our DFT code (291 atoms): 21 s on one H200.", "HSE06 single point with a search for lower states in our DFT code (291 atoms): 45 s on one H200.", "HISS single point with a search for lower states in our DFT code, 3 runs (294 atoms): 63 to 116 s each on one H100.", "HISS single point with a search for lower states in our DFT code (292 atoms): 620 s on 32 vCPUs (AMD EPYC).", "HISS single point with a search for lower states in our DFT code (291 atoms): 51 s on one H200.", "RPBE single point with a search for lower states in our DFT code, 3 runs (294 atoms): 18 to 24 s each on one H100.", "RPBE single point with a search for lower states in our DFT code, 2 runs (291 to 292 atoms): 113 to 433 s each on 16 vCPUs (AMD EPYC, Intel Xeon).", "r²SCAN+rVV10 single point with a search for lower states in our DFT code, 3 runs (294 atoms): 15 to 29 s each on one H100.", "r²SCAN+rVV10 single point with a search for lower states in our DFT code, 2 runs (291 to 292 atoms): 159 to 468 s each on 16 vCPUs (AMD EPYC, Intel Xeon).", "LC-ωPBE single point with a search for lower states in our DFT code, 3 runs (294 atoms): 98 to 163 s each on one H100.", "LC-ωPBE single point with a search for lower states in our DFT code, 2 runs (291 to 292 atoms): 79 to 81 s each on one H200.", "r²SCAN displacements of hydrogen in our DFT code, 3 runs (294 atoms): 789 to 1,600 s each on 16 vCPUs (AMD EPYC, Intel Xeon)."]}